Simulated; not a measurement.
{"formula": "NiPtGe2", "space_group": "Pmn2_1", "property": "orbital make-up of the electronic states", "method": {"name": "r²SCAN, with Löwdin's projections of the states", "program": "our DFT code", "known_error": "In our tests on 61 crystals, our DFT code and VASP agreed within 0.05 eV on a centre and 1 point on a share nine times in ten, but another choice of orbitals often changes a share by 10 to 60% of itself, and typically moves a centre by 0.1 eV, or by 0.3 for an early metal's d and 0.7 for a metal's p."}, "notes": ["Our DFT code projects the states on free atoms' orbitals, made orthogonal by Löwdin's method, and our own script averages over energy, so counts and shares are approximate.", "A shell's centre is the mean energy of the middle 80% of its filled states, over all its element's atoms, and its marks are the means around their 10% and 90% points. Its count includes its share of the bonds, so a formally empty shell has one too.", "Energies are from the Fermi level, and states are counted down to −12 eV, or −17 for Ge 4s and Ge 4p. A shell may have gaps between its marks, so its centre is a mean and needn't be a level. Weight in a distant band can pull a mark far out, and the centre too.", "Densities of states are of both spins, and are converged to about 5%, except beside narrow peaks and in dips. Those at the Fermi level are averaged over about 0.1 eV, so beside a steep edge they take in its tail.", "The rest of the states lies in shells that aren't named, such as most elements' outer s, or in no orbital, as between the atoms. Most metals' empty p shells aren't projected on, so their neighbours' counts and shares take in part of that weight.", "These states are calculated without spin–orbit coupling, which would split Pt 5d."], "caution": "The crystal's structure or ground state is in some doubt; see the notes after the results.", "structure": {"cell": {"a": 3.615, "b": 5.519, "c": 6.006}, "sites": [["Ni", "2a", 0, 0.2511, 0], ["Pt", "2a", 0, 0.7444, 0.1159], ["Ge", "2a", 0, 0.0588, 0.3941], ["Ge", "2a", 0, 0.5695, 0.7167]], "relaxed_in": "r²SCAN", "starting_structure": "a calculated one from the Open Quantum Materials Database"}, "values": {"filled_shells": {"Ni 3d": {"electrons_per_atom": 8.9, "centre_eV": -2.31, "lower_mark_eV": -3.9, "upper_mark_eV": -1.3}, "Pt 5d": {"electrons_per_atom": 8.9, "centre_eV": -4.63, "lower_mark_eV": -6.9, "upper_mark_eV": -2.3}, "Ge 4s": {"electrons_per_atom": 1.5, "centre_eV": -9.33, "lower_mark_eV": -11.9, "upper_mark_eV": -3.1}, "Ge 4p": {"electrons_per_atom": 2.8, "centre_eV": -4.42, "lower_mark_eV": -8.4, "upper_mark_eV": -1.3}}, "states_at_the_fermi_level_per_eV_per_atom": 0.3, "mean_states_per_eV_per_atom_in_ranges_from_the_fermi_level": {"−1.5 to 0 eV": 0.41, "−0.3 to 0 eV": 0.27, "0 to 0.3 eV": 0.35, "0 to 1.5 eV": 0.37}, "shares_at_the_fermi_level_percent": {"Ni 3d": 35, "Ge 4p": 32, "Pt 5d": 16, "Ge 4s": 12, "the rest": 5}, "states_at_the_fermi_level_per_eV_per_atom_of_its_element": {"Ni 3d": 0.41, "Pt 5d": 0.19, "Ge 4s": 0.072, "Ge 4p": 0.19}}, "ground_state": {"method": "r²SCAN", "program": "our DFT code", "energy_above_hull_meV_per_atom": 24, "magnetic_order": "none"}, "notes_on_the_results": {"notes": ["Within 1.5 eV of the Fermi level the density of states, per eV and atom and averaged over about 0.1 eV, is highest (0.99) at the lower end of that range. Within 1.5 eV of the Fermi level it is lowest (0.24) at −0.85 eV.", "The remaining notes are on the crystal's structure and ground state.", "The crystal lies 24 meV per atom above another structure of this formula, one from OQMD in space group P2_1/m."]}, "run_times": {"this_property": ["Our DFT code, r²SCAN single point with density of states (8 atoms, 420 k-points, 2,376-point k-mesh for the density of states): 53 s on 16 vCPUs (Intel Xeon)."]}}